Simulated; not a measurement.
{"formula": "AgSb", "space_group": "Cmcm", "property": "one free layer's structure and bands, and the energy to peel it off the crystal", "method": {"name": "r²SCAN+rVV10", "program": "dft", "known_error": "In our tests its exfoliation energies lay within the wide scatter of measurements for three crystals and 35% under the one measurement for a fourth, and of gapless layers only graphene has been compared, whose work function it put 0.3 eV too low."}, "notes": ["Energies are for each Å² that the layer has in the crystal.", "The layer's values leave out spin–orbit coupling.", "The layer was relaxed with about 14 Å of vacuum between its images, keeping its symmetry, and wasn't tested for distortions or unstable vibrations. Its cell is converged to about 0.3% by its stress, with any steps made between relaxations in fixed cells.", "The space group and the ground state are the bulk crystal's, as are the sizes of the errors in the later notes, though their warnings about the method hold for the layer too."], "caution": "Some of these results are doubtful; see the notes after them.", "values": {"exfoliation_energy_meV_per_Å2": 48.3, "exfoliation_energy_meV_per_atom": 152, "layer_band_gap_eV": 0.0, "layer_states_at_fermi_level_per_eV_per_atom": 0.31, "layer_work_function_eV": 4.57, "layer_magnetic_order": "none", "layer_thickness_between_outermost_nuclei_Å": 4.6, "layer_strain_when_freed_percent": {"least": -3.9, "greatest": 0.1}, "layer_spacing_in_the_crystal_Å": 7.12, "shortest_contact_between_layers_Å": 3.26}, "structure": {"free_layer": {"layer_group_in_its_standard_setting": "pmmn", "cell": {"a": 3.033, "b": 3.982, "gamma": 90.0}, "columns": ["element", "x", "y", "height_Å"], "atoms": [["Ag", 0.25, 0.25, -0.742], ["Ag", 0.75, 0.75, 0.742], ["Sb", 0.75, 0.75, -2.3], ["Sb", 0.25, 0.25, 2.3]], "relaxed_in": "r²SCAN+rVV10"}, "bulk_crystal": {"cell": {"a": 3.031, "b": 14.243, "c": 4.143}, "sites": [["Ag", "4c", 0, 0.2002, 0.25], ["Sb", "4c", 0, 0.4115, 0.25]], "relaxed_in": "r²SCAN+rVV10", "starting_structure": "a calculated one from the Alexandria database"}}, "ground_state": {"method": "r²SCAN+rVV10", "program": "dft", "energy_above_hull_meV_per_atom": 103, "magnetic_order": "none"}, "notes_on_the_results": {"notes": ["The shortest contact between the crystal's layers is Sb–Sb, which may be partly a chemical bond, unlike those in the van der Waals crystals of our tests.", "The remaining notes are on the crystal's structure and ground state.", "The crystal's relaxation began in space group P2_1/m with 4 atoms in the primitive cell, and ended within 0.03 Å of the higher symmetry of space group Cmcm."]}, "run_times": {"this_property": ["r²SCAN+rVV10 single point, 10 runs (4 atoms): from 10 s (252 k-points, spin-polarised, cell with vacuum) to 24 s (2,520 k-points) on 16 vCPUs (AMD EPYC), summing to 2.4 min.", "r²SCAN+rVV10 single point, 2 runs (4 atoms, 252 k-points, cell with vacuum): 16 to 20 s each on 4 vCPUs (AMD EPYC).", "r²SCAN+rVV10 relaxation in a fixed cell, 6 runs (4 atoms, 252 k-points, cell with vacuum): from 10 s to 12 s (both of those: 4 steps) on 16 vCPUs (AMD EPYC), summing to 64 s.", "r²SCAN+rVV10 single point with band energies (4 atoms, 252 k-points, bands at 210 k-points, cell with vacuum): 11 s on 16 vCPUs (AMD EPYC).", "Together these used 61 vCPU-minutes."]}}